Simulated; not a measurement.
{"formula": "CaH2P2O7", "space_group": "C2/c", "property": "point defect", "of": {"defect": "H vacancy"}, "method": {"name": "HSE06 supercell at one k-point, with the atoms held where r²SCAN left them after a search in PBEsol, and corrected for its size", "program": "VASP 6.6.1, with our DFT code for the band gap and the permittivities, and pydefect 0.10.1 for the correction"}, "notes": ["Charges from +1 to −1 were calculated, in a supercell of 96 atoms whose images lie 10.9 Å apart. There, at one mean-value k-point, away from Γ, VASP relaxed five defect structures with PBEsol, and then, with r²SCAN, the best at each charge that the defect held. A relaxation stops, often at its first step in the second functional, once it is predicted to gain under 4 meV more in the first or 8 meV in the second, and that gain is counted. One that runs out of steps may have up to 50 meV left. The size correction (after Kumagai and Oba) uses a static permittivity of 5.0 to 7.0 by axis.", "The remaining notes are on the crystal's structure and ground state.", "The gap in r²SCAN is typically 20 to 30% too narrow, by our tests."], "caution": "Some of these results are doubtful; see the notes after them.", "structure": {"cell": {"a": 7.355, "b": 8.094, "c": 9.81, "beta": 100.97}, "sites": [["Ca", "4a", 0, 0, 0], ["H", "8f", 0.2138, 0.293, 0.1509], ["P", "8f", 0.1643, 0.3849, 0.6907], ["O", "4e", 0, 0.5252, 0.25], ["O", "8f", 0.0918, 0.24, 0.6049], ["O", "8f", 0.1949, 0.1728, 0.174], ["O", "8f", 0.2433, 0.0206, 0.8755]], "relaxed_in": "r²SCAN", "starting_structure": "a calculated one from the Materials Project"}, "values": {"stable_charges": null, "transition_levels": null}, "ground_state": {"method": "r²SCAN", "program": "our DFT code", "energy_above_hull_meV_per_atom": 0, "magnetic_order": "none"}, "notes_on_the_results": {"notes": ["VASP then ran HSE06 on three of the defect's structures and on the perfect cell, with the atoms held. Those are the states that were stable in r²SCAN or might become so, and the hybrid hasn't tested any other charge. The valence-band top is the perfect cell's highest level, moved by r²SCAN's step from its k-point to the true top, and the gap of 7.7 eV is HSE06's by our DFT code.", "Its levels in HSE06 aren't settled, since not every run finished soundly.", "Counting from the valence-band top, the study from r²SCAN's energies, in the same gap, has (+1/0) at 0.28 eV; (0/−1) at 1.83 eV.", "These further numbers aren't settled. By HSE06's own states, at 0 and −1, (0/−1) lies 1.73 eV above the valence-band top."], "on_the_method": {"known_error": "This sort of defect wasn't checked systematically, but donors' levels deeper than 0.1 eV were 0.3 eV from measured ones on average, and anion vacancies' 0.5 eV."}}, "run_times": {"this_property": ["Our DFT code, r²SCAN single point (24 atoms, 30 k-points): 14 s on 4 vCPUs (AMD EPYC).", "Our DFT code, HSE06 single point with band energies (24 atoms, 18 k-points, bands at 1 k-point): 42 s on 16 vCPUs (AMD EPYC).", "Our DFT code, r²SCAN single point with band energies (24 atoms, 75 k-points, bands at 4 k-points): 4 s on 16 vCPUs (AMD EPYC).", "Our DFT code, r²SCAN DFPT Γ-point phonons, permittivity and Born charges with their ground state (24 atoms, 30 k-points, further k-points of its own for the field's response): 35 s on 16 vCPUs (AMD EPYC).", "pydefect, finite-size charge corrections, 5 runs: 2 to 3 s each on 4 vCPUs, summing to 13 s.", "Its runs, timed or not, include those on the perfect crystal, and the semilocal search for the defect's structures."]}}